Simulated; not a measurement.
{"formula": "Ga3AlAs4", "space_group": "P-43m", "property": "point defect", "of": {"defect": "Ga on Al's site"}, "method": {"name": "HSE06 supercell at one k-point, with the atoms relaxed from where r²SCAN left them after a search in PBEsol, and corrected for its size, with r²SCAN's changes of energy in a larger supercell of 96 atoms", "program": "VASP 6.6.1, with our DFT code for the band gap and the permittivities, and pydefect 0.10.1 for the correction", "known_error": "This sort of defect wasn't checked systematically, but donors' levels deeper than 0.1 eV were 0.3 eV from measured ones on average, and anion vacancies' 0.5 eV; those tests had no larger supercell and no relaxation in the hybrid."}, "notes": ["Charges from +2 to −2 were calculated, in a supercell of 48 atoms whose images lie 9.8 Å apart. There, at one mean-value k-point, away from Γ, VASP relaxed twelve defect structures with PBEsol, and then, with r²SCAN, the best at each charge that the defect held. A relaxation stops, often at its first step in the second functional, once it is predicted to gain under 4 meV more in the first or 8 meV in the second, and that gain is counted. One that runs out of steps may have up to 50 meV left. The size correction (after Kumagai and Oba) uses a static permittivity of 12.6.", "An electron that might trap itself beside it wasn't sought. Only the nearest neighbours are listed, so longer bonds may be left out.", "The remaining notes are on the crystal's structure and ground state.", "The gap in r²SCAN is typically 20 to 30% too narrow, by our tests."], "structure": {"cell": {"a": 5.671}, "sites": [["Ga", "3c", 0, 0.5, 0.5], ["Al", "1a", 0, 0, 0], ["As", "4e", 0.2498, 0.2498, 0.2498]], "relaxed_in": "r²SCAN", "starting_structure": "an ordered model of a disordered alloy, made by putting other elements into a structure from the Materials Project or the Crystallography Open Database and relaxing it with the learned potential PET-OMat"}, "values": {"host_band_gap_eV": 1.66, "stable_charges": [0], "transition_levels": []}, "ground_state": {"method": "r²SCAN", "program": "our DFT code", "energy_above_hull_meV_per_atom": 3, "magnetic_order": "none"}, "notes_on_the_results": {"notes": ["VASP then relaxed the perfect cell and one of the defect's structures in HSE06, on the same lattice. The perfect cell's atoms hardly moved. The valence-band top is the perfect cell's highest level, moved by r²SCAN's step from its k-point to the true top, and the gap of 1.7 eV is HSE06's by our DFT code.", "With r²SCAN, VASP also relaxed the states that are stable or nearly so in a larger supercell, of 96 atoms whose images lie 13.9 Å apart, and corrected them likewise. That changed their energies by +0.01 eV at 0. HSE06 wasn't run in that cell, and its energies at those charges are given the same changes.", "The defect is neutral at every Fermi level, with no level found in the gap. No positive state was found to be stable in the gap. No negative state was found to be stable in the gap.", "Counting from the valence-band top, the study from r²SCAN's energies, in the same gap, has no level in the gap.", "At a charge of 0, it has 4 As at 2.45 Å, where Al had 4 As at 2.45 Å.", "The defect's own relaxation in HSE06 gained 0.00 eV at 0."]}, "run_times": {"this_property": ["Our DFT code, r²SCAN single point (8 atoms, 54 k-points): 5 s on 4 vCPUs (AMD EPYC).", "Our DFT code, HSE06 single point with band energies (8 atoms, 5×5×5 k-mesh, bands at 1 k-point): 34 s on 16 vCPUs (AMD EPYC).", "Our DFT code, r²SCAN single point with band energies (8 atoms, 5×5×5 k-mesh, bands at 4 k-points): 5 s on 4 vCPUs (AMD EPYC).", "Our DFT code, r²SCAN DFPT Γ-point phonons, permittivity and Born charges with their ground state (8 atoms, 128 k-points, 432-point k-mesh for the density and further k-points of its own for the field's response): 35 s on 16 vCPUs (AMD EPYC).", "pydefect, finite-size charge corrections, 11 runs: 2 to 3 s each on 4 vCPUs (AMD EPYC), summing to 26 s.", "Its runs, timed or not, include those on the perfect crystal, and the semilocal search for the defect's structures."]}}